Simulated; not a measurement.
{"formula": "MgUF6", "space_group": "Fm-3m", "property": "band gap", "method": {"name": "HSE06, without phonons or spin–orbit coupling", "program": "dft", "known_error": "We have no test on such magnets, and in our tests on four magnetic dioxides of actinides HSE06 missed the measured gap by 0.3 eV on average."}, "notes": ["Spin–orbit coupling, which is left out, splits a partly filled f shell, and may change this gap markedly.", "The remaining notes are on the crystal's structure and ground state.", "The ground state's moments on uranium are the spins alone, without the orbital moments that spin–orbit coupling brings. The real moments on uranium, and their order, may be quite different, or they may vanish.", "An order of f orbitals can distort a crystal far more here than it really does.", "r²SCAN+U can choose the wrong magnetic order, or give one to a crystal that really has none."], "caution": "The crystal's structure or ground state is in some doubt; see the notes after the results.", "values": {"band_gap_eV": 3.61, "gap_type": "direct", "valence_top_at": "L", "conduction_bottom_at": "L", "least_direct_gap_eV": 3.61, "band_gap_with_spin_orbit_eV": null, "sizes_of_the_largest_moments_within_atomic_spheres_μB": {"U": 1.67}}, "structure": {"cell": {"a": 8.339}, "sites": [["Mg", "4a", 0, 0, 0], ["U", "4b", 0.5, 0.5, 0.5], ["F", "24e", 0.2377, 0, 0]], "relaxed_in": "r²SCAN+U (U = 1 eV on uranium)", "starting_structure": "a calculated one from the Alexandria database"}, "ground_state": {"method": "r²SCAN+U", "program": "dft", "energy_above_hull_meV_per_atom": 53, "band_gap_eV": 2.15, "band_gap_with_spin_orbit_eV": 1.94, "magnetic_order": "ferromagnetic", "kind_of_order_is_decided_in_this_method": false}, "notes_on_the_results": {"notes": ["Both edges belong to the majority spin.", "HSE06 with spin–orbit coupling isn't set up here for magnets. The change that the coupling makes in r²SCAN+U would leave a gap of 3.40 eV, but what it does to this partly filled shell there needn't hold in HSE06.", "The remaining notes are on the crystal's structure and ground state.", "The magnetic order is undecided, since the lowest states are too close to rank with confidence.", "The gap depends on the order: in r²SCAN+U and on the same k-points, another state, with opposed spins and no net moment, has a gap that is 0.05 eV wider.", "An order of the f orbitals strains the crystal by up to 1.6% and shifts atoms by up to 0.02 Å, which is averaged out in the structure that is given."]}, "run_times": {"this_property": ["HSE06 single point, 2 runs (8 atoms, 4×4×4 k-mesh, spin-polarised): 16 to 57 s each on 16 vCPUs.", "PBEsol+U single point, 2 runs (8 atoms, 16 k-points, spin-polarised): 5 s each on 4 vCPUs (Intel Xeon).", "PBEsol+U search for the lowest filling of the orbitals (8 atoms, 16 k-points, spin-polarised, light settings): 14 s on 4 vCPUs (Intel Xeon).", "Together these used 21 vCPU-minutes."]}}